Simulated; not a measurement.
{"series": "Capture at the (+1/0) level of C_Al in α-Al₂O₃, alone and with a neighbouring defect", "what_changes": "the neighbour", "about": "These values are gathered from the members' own records, and the series may have further members that aren't given here. A pair of members is compared in the methods that have both. The methods disagree on it if two put it in opposite orders, each by more than any stated margin, and it's otherwise too close to tell if one is within that margin. Signs are counted likewise. A percentage is null where the mean size is within the margin. Agreement between methods doesn't show that they're right.", "quantities": [{"quantity": "the level above the valence band, in eV", "methods_and_checks": ["DFT, in supercells of 120 to 224 sites, with the screened hybrid HSE06, r²SCAN with 1/ε∞ of exact exchange (DD-r²SCAN), the middle-range hybrid HISS and plain r²SCAN. Each has its own band edges and its own curves, along the line between the two charges' minima. A small v is a vacancy. HSE06's levels passed their lab check, missing 55 measured ones, mostly in Si, Ge and GaN, by 0.13 eV on average (10% of the gap), while HISS's and r²SCAN's failed it. HSE06's differences within a host missed by 0.14 eV, nearly their own mean size, its only three in oxides were about 0.4 eV too shallow, and no gate oxide or silicon nitride was checked."], "members": [{"member": "C_Al", "HSE06": 4.75, "DD-r²SCAN": 5.69, "HISS": 5.34, "r²SCAN": 3.79}, {"member": "C_Al–v_Al", "note": "Its own record has further notes. In C_Al–v_Al(+1), C has left its site. In C_Al–v_Al(0), C has left its site.", "HSE06": 1.11, "DD-r²SCAN": 2.19, "HISS": 1.65, "r²SCAN": 0.36}, {"member": "C_Al–C_Al", "note": "+1 is never the stable charge. Its own record has further notes.", "HSE06": 1.07, "DD-r²SCAN": 2.16, "r²SCAN": 0.43}, {"member": "C_Al–C_O", "note": "+1 is never the stable charge. Its own record has further notes.", "HSE06": 2.95, "DD-r²SCAN": 3.75, "HISS": 3.49, "r²SCAN": 1.92}, {"member": "C_Al–N_O", "note": "+1 is never the stable charge. Its own record has further notes.", "HSE06": 1.19, "DD-r²SCAN": 2.28, "HISS": 1.77, "r²SCAN": 0.57}, {"member": "C_Al–F_O", "note": "Its own record has further notes. In C_Al–F_O(+1), C has left its site. In C_Al–F_O(0), C has left its site.", "HSE06": 4.72, "DD-r²SCAN": 5.97, "HISS": 5.5, "r²SCAN": 3.95}, {"member": "C_Al–Mg_Al", "note": "Its own record has further notes.", "HSE06": 0.97, "DD-r²SCAN": 2.06, "HISS": 1.5, "r²SCAN": 0.34}, {"member": "C_Al–Si_Al", "note": "Its own record has further notes. In C_Al–Si_Al(+1), C has left its site. In C_Al–Si_Al(0), C has left its site.", "HSE06": 4.73, "DD-r²SCAN": 5.97, "HISS": 5.5, "r²SCAN": 3.95}, {"member": "C_Al–Ga_Al", "note": "0 is never the stable charge. Its own record has further notes. In C_Al–Ga_Al(0), C has left its site.", "HSE06": 4.78, "DD-r²SCAN": 5.75, "HISS": 5.4, "r²SCAN": 3.86}, {"member": "C_Al–Ge_Al", "note": "Its own record has further notes. In C_Al–Ge_Al(+1), C has left its site. In C_Al–Ge_Al(0), C has left its site.", "HSE06": 4.74, "DD-r²SCAN": 5.98, "HISS": 5.51, "r²SCAN": 3.97}, {"member": "C_Al–Y_Al", "note": "Its own record has further notes. In C_Al–Y_Al(0), C has left its site.", "HSE06": 4.69, "DD-r²SCAN": 5.65, "HISS": 5.29, "r²SCAN": 3.78}]}, {"quantity": "the mean of the two charges' relaxation energies, in eV", "methods_and_checks": ["DFT, in supercells of 120 to 224 sites, with the screened hybrid HSE06, r²SCAN with 1/ε∞ of exact exchange (DD-r²SCAN), the middle-range hybrid HISS and plain r²SCAN. Each has its own band edges and its own curves, along the line between the two charges' minima. A small v is a vacancy. These missed their lab check: 20 in HSE06, mostly in GaN, were too large by 0.17 eV on average (53% of their mean), as an offset and not a factor, though changes within a host were good to 28%."], "members": [{"member": "C_Al", "HSE06": 1.99, "DD-r²SCAN": 2.17, "HISS": 2.12, "r²SCAN": 1.95}, {"member": "C_Al–v_Al", "note": "Its own record has further notes. In C_Al–v_Al(+1), C has left its site. In C_Al–v_Al(0), C has left its site. In HSE06, DD-r²SCAN, HISS and r²SCAN C_Al–v_Al(0) changes its electronic state on the way to the conduction band, probably as its remaining hole hops to the carrier's atom.", "HSE06": 1.11, "DD-r²SCAN": 1.57, "HISS": 1.56, "r²SCAN": 0.66}, {"member": "C_Al–C_Al", "note": "+1 is never the stable charge. Its own record has further notes.", "HSE06": 1.32, "DD-r²SCAN": 1.65, "HISS": 1.65}, {"member": "C_Al–C_O", "note": "+1 is never the stable charge. Its own record has further notes.", "HSE06": 2.77, "DD-r²SCAN": 2.93, "HISS": 2.94, "r²SCAN": 2.57}, {"member": "C_Al–N_O", "note": "+1 is never the stable charge. Its own record has further notes. r²SCAN's rests on an extended curve.", "DD-r²SCAN": 1.64, "HISS": 1.64}, {"member": "C_Al–F_O", "note": "Its own record has further notes. In C_Al–F_O(+1), C has left its site. In C_Al–F_O(0), C has left its site.", "HSE06": 2.68, "DD-r²SCAN": 2.89, "HISS": 2.87, "r²SCAN": 2.66}, {"member": "C_Al–Mg_Al", "note": "Its own record has further notes. HSE06's, HISS's and r²SCAN's rest on an extended curve.", "DD-r²SCAN": 1.66, "HISS": 1.66, "r²SCAN": 1.02}, {"member": "C_Al–Si_Al", "note": "Its own record has further notes. In C_Al–Si_Al(+1), C has left its site. In C_Al–Si_Al(0), C has left its site.", "HSE06": 2.68, "DD-r²SCAN": 2.88, "HISS": 2.87, "r²SCAN": 2.65}, {"member": "C_Al–Ga_Al", "note": "0 is never the stable charge. Its own record has further notes. In C_Al–Ga_Al(0), C has left its site.", "HSE06": 2.04, "DD-r²SCAN": 2.19, "HISS": 2.15, "r²SCAN": 1.98}, {"member": "C_Al–Ge_Al", "note": "Its own record has further notes. In C_Al–Ge_Al(+1), C has left its site. In C_Al–Ge_Al(0), C has left its site.", "HSE06": 2.67, "DD-r²SCAN": 2.87, "HISS": 2.86, "r²SCAN": 2.63}, {"member": "C_Al–Y_Al", "note": "Its own record has further notes. In C_Al–Y_Al(0), C has left its site.", "HSE06": 2.09, "DD-r²SCAN": 2.24, "HISS": 2.2}]}, {"quantity": "the classical barrier to capturing an electron, in eV, where the level is in the gap and the curves give one under 2.5", "methods_and_checks": ["DFT, in supercells of 120 to 224 sites, with the screened hybrid HSE06, r²SCAN with 1/ε∞ of exact exchange (DD-r²SCAN), the middle-range hybrid HISS and plain r²SCAN. Each has its own band edges and its own curves, along the line between the two charges' minima. A small v is a vacancy. These missed their lab check: half of 16 in HSE06 were 0.12 to 2.3 eV where the measured activation energy is under 0.09, so a high one doesn't show that the real capture is slow."], "members": [{"member": "C_Al"}, {"member": "C_Al–v_Al", "note": "Its own record has further notes. In C_Al–v_Al(+1), C has left its site. In C_Al–v_Al(0), C has left its site. HSE06's is over 2.5. In HSE06 C_Al–v_Al(0) changes its electronic state on the way to the conduction band, probably as its remaining hole hops to the carrier's atom."}, {"member": "C_Al–C_Al", "note": "+1 is never the stable charge. Its own record has further notes. HSE06's is over 2.5."}, {"member": "C_Al–C_O", "note": "+1 is never the stable charge. Its own record has further notes. In HSE06 and r²SCAN the carrier moves to other atoms on the way to the conduction band, and the curves follow it."}, {"member": "C_Al–N_O", "note": "+1 is never the stable charge. Its own record has further notes. HSE06's is over 2.5."}, {"member": "C_Al–F_O", "note": "Its own record has further notes. In C_Al–F_O(+1), C has left its site. In C_Al–F_O(0), C has left its site.", "r²SCAN": 0.06}, {"member": "C_Al–Mg_Al", "note": "Its own record has further notes. HSE06's is over 2.5."}, {"member": "C_Al–Si_Al", "note": "Its own record has further notes. In C_Al–Si_Al(+1), C has left its site. In C_Al–Si_Al(0), C has left its site.", "r²SCAN": 0.06}, {"member": "C_Al–Ga_Al", "note": "0 is never the stable charge. Its own record has further notes. In C_Al–Ga_Al(0), C has left its site."}, {"member": "C_Al–Ge_Al", "note": "Its own record has further notes. In C_Al–Ge_Al(+1), C has left its site. In C_Al–Ge_Al(0), C has left its site.", "r²SCAN": 0.08}, {"member": "C_Al–Y_Al", "note": "Its own record has further notes. In C_Al–Y_Al(0), C has left its site."}]}, {"quantity": "the classical barrier to capturing a hole, in eV, where the level is in the gap and the curves give one under 2.5", "methods_and_checks": ["DFT, in supercells of 120 to 224 sites, with the screened hybrid HSE06, r²SCAN with 1/ε∞ of exact exchange (DD-r²SCAN), the middle-range hybrid HISS and plain r²SCAN. Each has its own band edges and its own curves, along the line between the two charges' minima. A small v is a vacancy. These missed their lab check: half of 16 in HSE06 were 0.12 to 2.3 eV where the measured activation energy is under 0.09, so a high one doesn't show that the real capture is slow."], "members": [{"member": "C_Al"}, {"member": "C_Al–v_Al", "note": "Its own record has further notes. In C_Al–v_Al(+1), C has left its site. In C_Al–v_Al(0), C has left its site. HSE06's, DD-r²SCAN's and HISS's rest on an extended curve.", "HSE06": 0.0, "HISS": 0.0, "r²SCAN": 0.04}, {"member": "C_Al–C_Al", "note": "+1 is never the stable charge. Its own record has further notes. HSE06's and DD-r²SCAN's rest on an extended curve.", "HSE06": 0.01, "DD-r²SCAN": 0.06, "HISS": 0.0, "r²SCAN": 0.02}, {"member": "C_Al–C_O", "note": "+1 is never the stable charge. Its own record has further notes.", "r²SCAN": 0.01}, {"member": "C_Al–N_O", "note": "+1 is never the stable charge. Its own record has further notes. HSE06's, DD-r²SCAN's, HISS's and r²SCAN's rest on an extended curve.", "HSE06": 0.0, "HISS": 0.01, "r²SCAN": 0.03}, {"member": "C_Al–F_O", "note": "Its own record has further notes. In C_Al–F_O(+1), C has left its site. In C_Al–F_O(0), C has left its site."}, {"member": "C_Al–Mg_Al", "note": "Its own record has further notes. HSE06's, DD-r²SCAN's, HISS's and r²SCAN's rest on an extended curve.", "HSE06": 0.02, "DD-r²SCAN": 0.04, "HISS": 0.0, "r²SCAN": 0.08}, {"member": "C_Al–Si_Al", "note": "Its own record has further notes. In C_Al–Si_Al(+1), C has left its site. In C_Al–Si_Al(0), C has left its site."}, {"member": "C_Al–Ga_Al", "note": "0 is never the stable charge. Its own record has further notes. In C_Al–Ga_Al(0), C has left its site."}, {"member": "C_Al–Ge_Al", "note": "Its own record has further notes. In C_Al–Ge_Al(+1), C has left its site. In C_Al–Ge_Al(0), C has left its site."}, {"member": "C_Al–Y_Al", "note": "Its own record has further notes. In C_Al–Y_Al(0), C has left its site."}]}]}